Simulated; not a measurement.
{"formula": "La5GaGe2", "space_group": "I4/mcm", "property": "Bader charges", "method": {"name": "r²SCAN, with Bader's analysis of the density", "program": "our DFT code", "known_error": "In our tests on over 100 crystals, our DFT code's and VASP's mean charges of an element differed by 0.01 e in the median, and by about 0.3 e at most, in perchlorates, where our DFT code's match a calculation with all the electrons."}, "notes": ["Sites are numbered by element in the order of the structure's list, and are given only where an element's atoms differ by 0.05 e or more.", "A Bader charge is not an oxidation state: in a salt it's usually smaller, and in an alloy it also counts how the atoms share the space.", "Our own script averages the atoms' charges, and gives any maximum of the density on a bond between two like atoms of a non-metal or metalloid to those atoms.", "Electrons between the atoms, as in an electride, count as an atom's unless the density has a maximum there."], "values": {"mean_charges_e": {"La": 1.04, "Ga": -1.92, "Ge": -1.64}, "charges_of_unlike_sites_e": {"La1": 1.14, "La2": 1.01}, "mean_basin_volumes_Å3": {"La": 27.6, "Ga": 36.0, "Ge": 30.5}}, "structure": {"cell": {"a": 8.14, "c": 14.193}, "sites": [["La", "4c", 0, 0, 0], ["La", "16l", 0.1768, 0.6768, 0.1468], ["Ga", "4a", 0, 0, 0.25], ["Ge", "8h", 0.3795, 0.8795, 0]], "relaxed_in": "r²SCAN", "starting_structure": "a calculated one from the Alexandria database"}, "ground_state": {"method": "r²SCAN", "program": "our DFT code", "energy_above_hull_meV_per_atom": 38, "magnetic_order": "antiferromagnetic", "kind_of_order_is_decided_in_this_method": false}, "notes_on_the_results": {"notes": ["The remaining notes are on the crystal's structure and ground state.", "The magnetic order is undecided, since the lowest states are too close to rank with confidence. Each spin is spread over several atoms or lies between them. The spin density's absolute value adds up to 1.03 μB per formula unit, and the moments within atomic spheres, without their signs, to 0.30. The state that counts as parallel spins has a net moment of 0.09 μB per formula unit, though part of that state's own spin density is opposed, so that its absolute value adds up to 1.22. DFT often gives a metal weak moments that the real one lacks, so this one's may not be real.", "Another opposed order of its spins, which wasn't relaxed, may lie as low, and would have somewhat different moments and bands."]}, "run_times": {"this_property": ["Our DFT code, r²SCAN single point with Bader charges, 2 runs (32 atoms, 100 k-points, spin-polarised): 3.6 to 19 min each on 16 vCPUs (Intel Xeon)."]}}